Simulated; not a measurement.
{"formula": "Al2Se3", "space_group": "Cc", "property": "point defect", "of": {"defect": "Be on Al's site", "site": ["Al", "4a", 0.1589, 0.4035, 0.4879]}, "method": {"name": "HSE06 supercell at one k-point, with the atoms held where r²SCAN left them after a search in PBEsol, and corrected for its size", "program": "VASP 6.6.1, with our DFT code for the band gap and the permittivities, and pydefect 0.10.1 for the correction", "known_error": "Only two deep acceptors' levels were checked, which were 0.06 and 0.13 eV deeper than measured; it binds localised holes less deeply than our study in r²SCAN, by up to 2 eV in the widest gaps."}, "notes": ["Charges from +1 to −1 were calculated, in a supercell of 50 atoms whose images lie 10.2 Å apart. There, at one mean-value k-point, away from Γ, VASP relaxed twelve defect structures with PBEsol, and then, with r²SCAN, the best at each charge that the defect held. A relaxation stops, often at its first step in the second functional, once it is predicted to gain under 4 meV more in the first or 8 meV in the second, and that gain is counted. One that runs out of steps may have up to 50 meV left. The size correction (after Kumagai and Oba) uses a static permittivity of 7.2 to 10.3 by axis. Of two sites it is on the one that is lowest at a charge of −1, by 0.02 eV in PBEsol. Its other charges were started only there, and on another site its levels may differ.", "Only the nearest neighbours are listed, so longer bonds may be left out.", "The remaining notes are on the crystal's structure and ground state.", "The gap in r²SCAN is typically 20 to 30% too narrow, by our tests."], "caution": "Some of these results are doubtful; see the notes after them.", "values": {"host_band_gap_eV": 2.89, "stable_charges": [0, -1], "further_charges_may_be_stable": true, "transition_levels": [{"charges": "0/-1", "above_valence_band_eV": 0.48, "below_conduction_band_eV": 2.41}]}, "structure": {"cell": {"a": 11.824, "b": 6.78, "c": 7.392, "beta": 121.09}, "sites": [["Al", "4a", 0, 0.0657, 0], ["Al", "4a", 0.1589, 0.4035, 0.4879], ["Se", "4a", 0.0292, 0.4139, 0.1035], ["Se", "4a", 0.2021, 0.0889, 0.6288], ["Se", "4a", 0.3628, 0.4112, 0.1152]], "relaxed_in": "r²SCAN", "starting_structure": "a measured one from the Crystallography Open Database"}, "ground_state": {"method": "r²SCAN", "program": "our DFT code", "energy_above_hull_meV_per_atom": 0, "magnetic_order": "none"}, "notes_on_the_results": {"notes": ["VASP then ran HSE06 on three of the defect's structures and on the perfect cell, with the atoms held. Those are the states that were stable in r²SCAN or might become so, and the hybrid hasn't tested any other charge. The valence-band top is the perfect cell's highest level, moved by r²SCAN's step from its k-point to the true top, and the gap of 2.9 eV is HSE06's by our DFT code.", "As the Fermi level rises through the gap, the defect's charge goes from 0 to −1. (0/−1) lies 0.48 eV above the valence-band top and 2.41 eV below the conduction-band bottom. No positive state was found to be stable in the gap (but no starting structure put a second hole into the first one's distortion).", "Counting from the valence-band top, the study from r²SCAN's energies, in the same gap, has (0/−1) at 0.78 eV. That study's energy at a charge of 0 isn't plain r²SCAN's, whose self-interaction tends to spread a carrier. The trapped hole's energy is taken from its orbital, as calculated in the same structure without that carrier.", "At a charge of −1, it has 4 Se at 2.14 to 2.31 Å, where Al had 4 Se at 2.31 to 2.44 Å. At a charge of 0, with one unpaired electron and 60% of the atoms' spin on one Se, it has 4 Se at 2.26 to 2.29 Å, where Al had 4 Se at 2.31 to 2.44 Å.", "With self-interaction taken out, the study in r²SCAN traps a hole 0.78 eV from the valence-band top, at a charge of 0. Methods can differ by half an eV or more on such a carrier, even on one structure.", "HSE06 often makes so wide a gap too narrow, by a few tenths of an eV or, in the widest, by over 2 eV, so levels may lie further from one edge or both than is given, and one just inside the true gap may be missed."]}, "run_times": {"this_property": ["Our DFT code, r²SCAN single point (10 atoms, 36 k-points): 8 s on 4 vCPUs (AMD EPYC).", "Our DFT code, HSE06 single point with band energies (10 atoms, 36 k-points, bands at 5 k-points): 94 s on 16 vCPUs (AMD EPYC).", "Our DFT code, r²SCAN single point with band energies (10 atoms, 75 k-points, bands at 4 k-points): 13 s on 4 vCPUs (AMD EPYC).", "Our DFT code, r²SCAN DFPT Γ-point phonons, permittivity and Born charges with their ground state (10 atoms, 60 k-points, further k-points of its own for the field's response): 46 s on 16 vCPUs (AMD EPYC).", "pydefect, finite-size charge corrections, 17 runs: 2 to 3 s each on 4 vCPUs (AMD EPYC), summing to 41 s.", "Its runs, timed or not, include those on the perfect crystal, and the semilocal search for the defect's structures."]}}